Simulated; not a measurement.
{"formula": "La3ZnAlS7", "space_group": "P6_3", "property": "Pockels effect", "method": {"name": "r²SCAN perturbation theory for χ⁽²⁾, the Raman tensors, the Born charges and the vibrations at Γ, in a clamped cell at 0 K and at low optical frequency", "program": "The DFT code, with our own scripts for combining those by Veithen, Gonze and Ghosez's formula", "known_error": "In our tests on ten bulk crystals with gaps over 1.5 eV in r²SCAN, a main entry was typically 16% from the measured one and 0.6 to 1.3 times it, but three or four times off against films of AlN and GaN, and other entries were rougher."}, "notes": ["r is in Voigt's notation, with x along a and z along c. Symmetry gives the entries that aren't listed, and all change sign in the inverted crystal.", "Each largest value is over all polarisations of the light and directions of the field. The field's sense, which isn't given, is the one that makes r positive, and its parts' signs follow that.", "A field E changes the refractive index n by −n³rE/2.", "The remaining notes are on the crystal's structure and ground state.", "A crystal with this formula and space group has been made, but this one began from another, predicted structure, and needn't have the same arrangement of atoms.", "The gap in r²SCAN is typically 20 to 30% too narrow, by our tests."], "values": {"largest_r_pm_per_V": 0.77, "largest_n3r_pm_per_V": 11.1, "largest_n3r_over_the_permittivity_along_the_field_pm_per_V": 0.68, "of_the_largest_r": {"light_polarised": "along c", "field": "along c", "electrons_part_pm_per_V": -0.14, "ions_part_pm_per_V": 0.91, "clamped_permittivity_along_the_field": 16.2, "vibrations_that_give_most": [{"frequency_cm-1": 151, "part_pm_per_V": 0.78, "kinetic_energy": "53% on S and 40% on La"}, {"frequency_cm-1": 45, "part_pm_per_V": 0.6, "kinetic_energy": "53% on Zn, 34% on La and 12% on S"}, {"frequency_cm-1": 133, "part_pm_per_V": -0.54, "kinetic_energy": "84% on S"}]}, "of_the_largest_n3r": {"light_polarised": "at θ = 90° from z, at any φ", "field": "along c", "refractive_index": 2.507, "r_pm_per_V": 0.7, "electrons_part_pm_per_V": -0.28, "ions_part_pm_per_V": 0.98, "vibrations_that_give_most": [{"frequency_cm-1": 133, "part_pm_per_V": 1.07, "kinetic_energy": "84% on S"}, {"frequency_cm-1": 45, "part_pm_per_V": 0.53, "kinetic_energy": "53% on Zn, 34% on La and 12% on S"}]}, "r_pm_per_V": {"r33": 0.77, "r13": -0.7, "r51": 0.32, "r41": -0.16}, "electrons_parts_pm_per_V": {"r33": -0.14, "r13": 0.28, "r51": 0.3, "r41": 0.0}, "ions_parts_pm_per_V": {"r33": 0.91, "r13": -0.98, "r51": 0.01, "r41": -0.16}, "refractive_indices_for_light_polarised": {"across c": 2.507, "along c": 2.416}}, "structure": {"cell": {"a": 10.273, "c": 6.124}, "sites": [["La", "6c", 0.1381, 0.3753, 0], ["Zn", "2a", 0, 0, 0.0659], ["Al", "2b", "1/3", "2/3", 0.419], ["S", "2b", "1/3", "2/3", 0.7825], ["S", "6c", 0.0931, 0.2487, 0.5348], ["S", "6c", 0.1036, 0.5829, 0.2726]], "relaxed_in": "r²SCAN", "starting_structure": "a calculated one from the Alexandria database"}, "ground_state": {"method": "r²SCAN", "program": "dft", "energy_above_hull_meV_per_atom": 7, "magnetic_order": "none"}, "notes_on_the_results": {"notes": ["The electrons' response keeps r²SCAN's own gap, which is about 2.7 eV on its k-mesh, though a mesh can miss the band edges. The cell is clamped, as above its acoustic resonances, so the part that a piezoelectric strain adds is left out.", "An assumed error of 0.06 eV/Å² in the force constants could change the largest r by about 0.10 pm/V.", "An assumed error of 0.06 eV/Å² in the force constants could change the r in the largest n³r by about 0.10 pm/V.", "The ratio of n³r to the clamped permittivity along the field is largest for about the same light and field as n³r. That permittivity is 16.2."]}, "run_times": {"this_property": ["r²SCAN DFPT Raman tensors and χ⁽²⁾ with their ground state (24 atoms, 36 k-points, further k-points of its own for the field's response): 5.2 min on 16 vCPUs (Intel Xeon).", "r²SCAN DFPT Γ-point phonons, permittivity and Born charges with their ground state (24 atoms, 45 k-points, further k-points of its own for the field's response): 2.9 min on 16 vCPUs (Intel Xeon).", "Together these used 2.2 vCPU-hours."]}}